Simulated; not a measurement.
{"formula": "Pb5S2I6", "space_group": "C2/m", "property": "effective masses", "method": {"name": "r²SCAN+rVV10 without spin–orbit coupling or phonons, as the bare bands' conductivity masses, averaged over each edge's carriers at 300 K", "program": "The DFT code and BoltzTraP2 26.3.1", "known_error": "Without spin–orbit coupling, masses in compounds of Tl, Pb, Bi, Po or At can be far off, and in our tests on two lead chalcogenides were about four times the measured ones or more."}, "notes": ["A carrier's mass is the harmonic mean over directions.", "The distance to the next band is the least at one k-point, among the states within 0.1 eV of the edge.", "Spin–orbit coupling on its heavy atoms can change the masses markedly.", "Values are capped at 50 mₑ. A heavier mass is only rough, and the interpolation's noise can make it far too light.", "Coordinates of k are in the reciprocal axes of the conventional cell.", "The remaining notes are on the crystal's structure and ground state.", "Without spin–orbit coupling, the gap in r²SCAN+rVV10 of a halide of Tl or Pb is typically about 10% too narrow.", "With spin–orbit coupling a gap in r²SCAN+rVV10 is usually too narrow, so it needn't be nearer the real one than the gap without."], "values": {"electron_mass_mₑ": 0.48, "electron_masses_by_direction_mₑ": {"along b": 0.22, "along a": 0.56, "normal to the ab plane": "over 50"}, "electron_density_of_states_mass_mₑ": 0.94, "effective_density_of_conduction_states_at_300_K_per_cm3": 2.3e+19, "conduction_bottom_at": "zone-boundary point k = (1, 0, 0)", "distance_to_the_next_conduction_band_eV": 0.57, "hole_mass_mₑ": 1.1, "hole_masses_by_direction_mₑ": {"along b": 0.57, "along [101]": 1.8, "at 2° from [10−1]": 3.1}, "hole_density_of_states_mass_mₑ": 1.3, "effective_density_of_valence_states_at_300_K_per_cm3": 3.6e+19, "valence_top_at": "zone-boundary point k = (1, 0, 0)", "distance_to_the_next_valence_band_eV": 0.06}, "structure": {"cell": {"a": 14.4, "b": 4.451, "c": 14.642, "beta": 98.04}, "sites": [["Pb", "2a", 0, 0, 0], ["Pb", "4i", 0.127, 0, 0.4637], ["Pb", "4i", 0.216, 0, 0.7606], ["S", "4i", 0.281, 0, 0.5951], ["I", "4i", 0.1193, 0, 0.2036], ["I", "4i", 0.3633, 0, 0.0645], ["I", "4i", 0.4268, 0, 0.3557]], "relaxed_in": "r²SCAN+rVV10", "starting_structure": "a measured one from the Crystallography Open Database"}, "ground_state": {"method": "r²SCAN+rVV10", "program": "dft", "energy_above_hull_meV_per_atom": 0, "magnetic_order": "none"}, "notes_on_the_results": {"notes": ["Electrons, whose edge lies at the zone-boundary point k = (1, 0, 0): 0.22 mₑ along b, 0.56 along a and 58 normal to the ab plane, with a harmonic mean of 0.48. Their density-of-states mass, with all bands and valleys, is 0.94 mₑ. At the edge's own wavevector, the next band lies 0.68 eV higher. Among the states within 0.1 eV of the edge, that vertical distance falls to about 0.57 eV."]}, "run_times": {"this_property": ["r²SCAN+rVV10 single point with band energies, 6 runs (13 atoms, 24 k-points): from 12 s (bands at 36 k-points) to 30 s (bands at 320 k-points) on 16 vCPUs (AMD EPYC), summing to 2.4 min.", "BoltzTraP2, band interpolation and Boltzmann transport (13 atoms, 5 bands, 775 irreducible k-points): 19 s on 4 vCPUs (Intel Xeon).", "Together these used 39 vCPU-minutes."]}}